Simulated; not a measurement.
{"formula": "NaBrCl3", "space_group": "P1", "property": "orbital make-up of the electronic states", "method": {"name": "r²SCAN+rVV10, with Löwdin's projections of the states", "program": "our DFT code", "known_error": "In our tests on 61 crystals, our DFT code and VASP agreed within 0.05 eV on a centre and 1 point on a share nine times in ten, but another choice of orbitals often changes a share by 10 to 60% of itself, and typically moves a centre by 0.1 eV, or by 0.3 for an early metal's d and 0.7 for a metal's p."}, "notes": ["Our DFT code projects the states on free atoms' orbitals, made orthogonal by Löwdin's method, and our own script averages over energy, so counts and shares are approximate.", "A shell's centre is the mean energy of the middle 80% of its filled states, over all its element's atoms, and its marks are the means around their 10% and 90% points. Its count includes its share of the bonds, so a formally empty shell has one too.", "Energies are from the valence-band top, and states are counted down to −17 eV. A shell may have gaps between its marks, so its centre is a mean and needn't be a level. Weight in a distant band can pull a mark far out, and the centre too.", "The shares of the highest filled and the lowest empty state are means over any states that are degenerate with them. Those within 0.3 eV can differ, since a flatter band nearby can outweigh that state.", "The rest of the states lies in shells that aren't named, such as most elements' outer s, or in no orbital, as between the atoms. Most metals' empty p shells aren't projected on, so their neighbours' counts and shares take in part of that weight.", "These states are calculated without spin–orbit coupling, which would split Br 4p.", "The remaining notes are on the crystal's structure and ground state.", "The gap of a halide in r²SCAN+rVV10 is typically 25 to 35% too narrow, by our tests."], "caution": "The crystal's structure or ground state is in some doubt; see the notes after the results.", "values": {"filled_shells": {"Br 4p": {"electrons_per_atom": 4.9, "centre_eV": -2.3, "lower_mark_eV": -5.4, "upper_mark_eV": -0.4}, "Cl 3p": {"electrons_per_atom": 5.3, "centre_eV": -2.24, "lower_mark_eV": -5.0, "upper_mark_eV": -0.7}}, "shares_within_0.3_eV_of_the_valence_band_top_percent": {"Cl 3p": 55, "Br 4p": 45, "the rest": 1}, "shares_within_0.3_eV_of_the_conduction_band_bottom_percent": {"Cl 3p": 60, "Br 4p": 32, "the rest": 8}, "shares_of_the_highest_filled_state_percent": {"Cl 3p": 55, "Br 4p": 44, "the rest": 1}, "shares_of_the_lowest_empty_state_percent": {"Br 4p": 47, "Cl 3p": 41, "the rest": 11}}, "structure": {"cell": {"a": 5.095, "b": 7.26, "c": 7.753, "alpha": 100.03, "beta": 89.56, "gamma": 103.38}, "sites": [["Na", "1a", 0, 0, 0], ["Na", "1a", 0.4514, 0.8828, 0.4909], ["Br", "1a", 0.4023, 0.2385, 0.3227], ["Br", "1a", 0.8298, 0.4092, 0.7508], ["Cl", "1a", 0.2537, 0.7367, 0.138], ["Cl", "1a", 0.499, 0.5998, 0.9718], ["Cl", "1a", 0.592, 0.0968, 0.8235], ["Cl", "1a", 0.8002, 0.4218, 0.2744], ["Cl", "1a", 1.0238, 0.7185, 0.692], ["Cl", "1a", 0.9503, 0.9707, 0.355]], "relaxed_in": "r²SCAN+rVV10", "starting_structure": "a calculated one from the Open Quantum Materials Database"}, "ground_state": {"method": "r²SCAN+rVV10", "program": "our DFT code", "energy_above_hull_meV_per_atom": 71, "magnetic_order": "none"}, "notes_on_the_results": {"notes": ["The remaining notes are on the crystal's structure and ground state.", "The crystal's relaxation moved far from the starting structure."]}, "run_times": {"this_property": ["Our DFT code, r²SCAN+rVV10 single point with density of states (10 atoms, 80 k-points, 704-point k-mesh for the density of states): 88 s on 16 vCPUs (Intel Xeon)."]}}